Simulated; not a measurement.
{"formula": "CdSe", "space_group": "P6_3mc", "property": "a dopant's or impurity's charge states, levels and formation energy", "of": {"defect": "interstitial Au"}, "series": ["Guests between the atoms in CdSe (P6_3mc)", "Au between the atoms in different crystals"], "results": {"r²SCAN+rVV10": {"method": {"name": "r²SCAN+rVV10 supercell at one k-point, searched from several starting structures in PBEsol, corrected for its size, and set against HSE06's band edges, with the energies of the states that are stable or nearly so from a larger supercell of 96 atoms at four k-points", "program": "VASP 6.6.1 for the supercells and the alignment of the band edges, and our DFT code for the host's permittivities, gap in HSE06 and competing phases, with our own scripts for the search, the relaxations and the size correction", "known_error": "As it's run here, against 10 measured levels of interstitials (all in Si or Ge), this method was 0.08 eV off on average, or 7% of the gap (18% at worst), where guessing mid-gap is 27% off. Any that it didn't find in the gap (2) count as at its edge. That passed our mark. As it's run here, against 33 measured levels of 4d and 5d metals on a site (21 in Si or Ge), this method was 0.18 eV off on average, or 14% of the gap (35% at worst), and mostly too high, where guessing mid-gap is 26% off. Any that it didn't find in the gap (5) count as at its edge. That passed our mark. The tests of the method as it's run here weren't blind: the calculation, and our rules for which values count, were refined after results on those cases had been seen, though nothing was fitted to them. Formation energies were checked only for 8 interstitial 3d metals in Si, and were 0.43 eV (16%) from measured ones on average, and mostly too low.", "formation_energies": "They are VASP's, all lowered by 0.04 eV, which is our DFT code's difference from it on single points at a charge of +1, each with its own elements. That is because VASP's PAW files here are lighter."}, "values": {"host_band_gap_in_HSE06_eV": 1.58, "stable_charges": [1, 0], "further_charges_may_be_stable": true, "transition_levels": [{"charges": "+1/0", "rests_on": "a hydrogen-like model with r²SCAN's band mass", "above_valence_band_eV": 1.57, "below_conduction_band_eV": 0.02, "kind": "shallow donor"}], "formation_energy_with_fermi_level_at_valence_band_top_eV": {"+2": 0.81, "+1": 0.23, "0": 1.8}, "formation_energy_with_fermi_level_in_mid_gap_eV": 1.02, "growth_for_these_energies": {"favours_the_defect": "most", "chemical_potentials_from_elements_at_0_K_eV": {"Au": 0.0}, "in_equilibrium_with": ["elemental Au"]}}, "bader_charges": {"method": "Bader's partition of r²SCAN+rVV10's density in our DFT code, on VASP's structures and spins, in units of e. They are usually much smaller than formal charges.", "by_the_cell's_charge": {"+1": {"guest": -0.08, "nearest_neighbours": [{"element": "Cd", "count": 1, "mean_charge": 0.83, "in_the_perfect_crystal": 0.82}, {"element": "Se", "count": 2, "mean_charge": -0.62, "in_the_perfect_crystal": -0.82}]}}}, "second_code": {"method": "Our DFT code repeated the stable states in r²SCAN+rVV10 as single points on VASP's structures and spins, with its own PAW files and its own energies of the elements. It then searched each for a lower electronic state, with the spin free and the atoms held. The structures, the band edges, any change in a larger supercell and any hydrogen-like estimate are taken from the first calculation, so those aren't checked.", "formation_energy_from_the_elements_in_mid_gap": {"VASP_eV": 1.06, "dft_eV": 1.02, "difference_as_percent": -3.8}, "search_by_charge": {"+1": "It found no state more than 0.05 eV lower."}}}, "HSE06": {"method": {"name": "HSE06 supercell at one k-point, with the atoms relaxed from where r²SCAN+rVV10 left them after a search in PBEsol, and corrected for its size, with r²SCAN+rVV10's changes of energy in a larger supercell of 96 atoms at four k-points", "program": "Our DFT code, after the semilocal runs in VASP 6.6.1, with our own scripts for the search, the relaxations and the size correction", "known_error": "As it's run here, against 9 measured levels of interstitials (all in Si or Ge), this method was 0.13 eV off on average, or 12% of the gap (28% at worst), where guessing mid-gap is 26% off. Any that it didn't find in the gap (2) count as at its edge. That missed our pass mark, since it lacked over a fifth of the levels. It gave no value for 1 more. As it's run here, against 33 measured levels of 4d and 5d metals on a site (21 in Si or Ge), this method was 0.12 eV off on average, or 10% of the gap (32% at worst), and mostly too high, where guessing mid-gap is 26% off. Any that it didn't find in the gap (6) count as at its edge. That passed our mark. The tests of the method as it's run here weren't blind: the calculation, and our rules for which values count, were refined after results on those cases had been seen, though nothing was fitted to them."}, "values": {"host_band_gap_eV": 1.58, "stable_charges": [1, 0], "further_charges_may_be_stable": true, "transition_levels": [{"charges": "+1/0", "rests_on": "a hydrogen-like model with r²SCAN's band mass", "above_valence_band_eV": 1.57, "below_conduction_band_eV": 0.02, "kind": "shallow donor"}]}}, "DD-RSH-CAM": {"method": {"name": "DD-RSH-CAM supercell at one k-point, with the atoms relaxed from where r²SCAN+rVV10 left them after a search in PBEsol, and corrected for its size, with r²SCAN+rVV10's changes of energy in a larger supercell of 96 atoms at four k-points", "program": "Our DFT code, after the semilocal runs in VASP 6.6.1, with our own scripts for the search, the relaxations and the size correction", "known_error": "As it's run here, against 9 measured levels of interstitials (all in Si or Ge), this method was 0.23 eV off on average, or 20% of the gap (54% at worst), and mostly too high, where guessing mid-gap is 26% off. Any that it didn't find in the gap (2) count as at its edge. That missed our pass mark, since it lacked over a fifth of the levels. It gave no value for 1 more. As it's run here, against 31 measured levels of 4d and 5d metals on a site (21 in Si or Ge), this method was 0.17 eV off on average, or 13% of the gap (32% at worst), and mostly too high, where guessing mid-gap is 25% off. Any that it didn't find in the gap (6) count as at its edge. That passed our mark. It gave no value for 2 more. The tests of the method as it's run here weren't blind: the calculation, and our rules for which values count, were refined after results on those cases had been seen, though nothing was fitted to them."}, "values": {"host_band_gap_eV": 2.1, "stable_charges": [1, 0], "further_charges_may_be_stable": true, "transition_levels": [{"charges": "+1/0", "rests_on": "a hydrogen-like model with r²SCAN's band mass", "above_valence_band_eV": 2.09, "below_conduction_band_eV": 0.02, "kind": "shallow donor"}]}}}, "agreement": "The functionals r²SCAN+rVV10, HSE06 and DD-RSH-CAM agree that this defect can turn positive (a donor level), and that it is stable at a charge of +1 and 0. A level counts here however deep it is, and needn't dope the crystal. Further charges may be stable in each. The one level that can be compared is (+1/0): r²SCAN+rVV10, HSE06 and DD-RSH-CAM make it shallow by the same hydrogen-like model, and differ by 1% of the gap. These results aren't independent: the hybrids start from r²SCAN+rVV10's structures and spins, or from each other's, and try no other charge, and r²SCAN+rVV10 takes HSE06's band edges.", "formation_energy_from_the_elements_in_mid_gap": {"about": "The guest comes from its element at 0 K, and any atom that it replaces returns to its own, so no compound limits their chemical potentials. The Fermi level is in the middle of HSE06's gap, and each method has its own lowest charge there. The elements have r²SCAN's structures and magnetic orders in each method, but for weak moments and moves worth under 0.05 eV, and any change that r²SCAN found in a larger supercell is added in each. Unless it's noted otherwise, the r²SCAN and rev-vdW-DF2 values are VASP's, shifted by our DFT code's difference from it on single points in r²SCAN. The HSE06 value comes from the same code and supercells as its levels, with no dispersion forces. The rev-vdW-DF2 value comes from single points in VASP on r²SCAN's structures and spins, at each charge within 0.5 eV of the lowest in r²SCAN. HSE06's and rev-vdW-DF2's formation energies haven't been checked against measurements.", "r²SCAN+rVV10": {"program": "VASP, shifted towards our DFT code", "charge": 1, "energy_eV": 1.02}, "HSE06": {"program": "our DFT code", "charge": 1, "energy_eV": 1.01, "by_charge_with_fermi_level_at_valence_band_top_eV": {"+1": 0.21}}, "rev-vdW-DF2": {"program": "VASP, shifted towards our DFT code", "charge": 1, "energy_eV": 1.11}, "agreement": {"on_the_sign": "they agree", "spread_eV": 0.1, "spread_as_percent_of_the_mean_size": 10}}, "explaining_quantities": {"about": "These are for the first supercell, and the charges that came out stable, except those whose energy is only an estimate. Each functional relaxes from the last one's structure, and stops once it's predicted to gain under 8 meV more (16 in r²SCAN, after its first step), so distances may be a few hundredths of an Å off its own minimum, or still the last one's. One k-point can split bonds that should be equal, by as much as 6% for a soft centre in a narrow gap, and so a splitting of that size doesn't show a real distortion. A guest's move off its site may be false too. Orbitals are Kohn–Sham ones at the supercell's one k-point, which misses the band edges, and count from that functional's own valence-band top with no correction for the cell's charge, so they aren't transition levels. The nearest atoms needn't all be bonded.", "host_band_edges_on_r²SCAN+rVV10's_structure_with_the_mean_potentials_aligned": {"r²SCAN+rVV10": {"valence_band_top_eV": 0.0, "conduction_band_bottom_eV": 1.07}, "HSE06": {"valence_band_top_eV": -0.29, "conduction_band_bottom_eV": 1.3}}, "host_static_permittivity_in_r²SCAN_principal_values": [9.4, 9.4, 9.9], "r²SCAN+rVV10": {"moments_and_shares": "within VASP's atomic spheres", "by_charge": {"+1": {"no_atom_moved_in_this_functional": true, "nearest_atoms_Å": {"Se": [2.41, 2.44], "Cd": [2.69, 2.99]}, "largest_move_of_a_host_atom_Å": 1.25, "the_cell's_moment_μB": 0, "highest_filled_orbital": {"eV": -0.2, "percent_on_the_guest": 1}, "lowest_empty_orbital": {"eV": 2.13, "percent_on_the_guest": 2}}}}, "HSE06": {"moments_and_shares": "Hirshfeld's and Voronoi's, in our DFT code", "by_charge": {"+1": {"nearest_atoms_Å": {"Se": [2.4, 2.44], "Cd": [2.71, 3.02]}, "largest_move_of_a_host_atom_Å": 1.28, "the_cell's_moment_μB": 0, "highest_filled_orbital": {"eV": -0.22, "percent_on_the_guest": 1}, "lowest_empty_orbital": {"eV": 2.66, "percent_on_the_guest": 1}}}}, "DD-RSH-CAM": {"moments_and_shares": "Hirshfeld's and Voronoi's, in our DFT code", "by_charge": {"+1": {"nearest_atoms_Å": {"Se": [2.4, 2.44], "Cd": [2.73, 3.07]}, "largest_move_of_a_host_atom_Å": 1.33, "the_cell's_moment_μB": 0, "highest_filled_orbital": {"eV": -0.23, "percent_on_the_guest": 1}, "lowest_empty_orbital": {"eV": 3.19, "percent_on_the_guest": 1}}}}}, "structure": {"host": {"relaxed_in": "r²SCAN+rVV10", "relaxed_by": "our DFT code", "cell": {"a": 4.316, "c": 7.043}, "sites": [["Cd", "2b", "1/3", "2/3", 0], ["Se", "2b", "1/3", "2/3", 0.3757]], "starting_structure": "a measured one from the Crystallography Open Database"}, "defect_in_r²SCAN+rVV10": {"supercell_vectors_Å": [[8.633, 0.0, -7.043], [-4.316, 7.476, -7.043], [4.316, 7.476, 7.043]], "the_16_nearest_atoms_from_the_guest_by_charge_Å": {"+1": [["Se", 0.01, 1.39, 1.97], ["Se", 0.05, -1.38, -2.02], ["Cd", 0.08, 1.59, -2.17], ["Cd", 0.01, -1.19, 2.74], ["Cd", -2.13, -2.44, -0.88], ["Cd", 2.27, -2.39, -0.97], ["Se", 2.16, -2.33, 1.66], ["Se", -2.11, -2.43, 1.75], ["Se", -2.23, 2.69, -1.98], ["Se", 2.4, 2.67, -1.99], ["Cd", 2.29, 2.58, 2.59], ["Cd", -2.25, 2.6, 2.61], ["Cd", -4.24, 1.27, -1.02], ["Cd", 4.4, 1.3, -0.92], ["Se", -4.25, 1.26, 1.61], ["Se", -4.25, -1.21, -1.84]]}}}, "notes": {"on all the methods": ["Charges from +3 to +1 were calculated, in a supercell of 48 atoms whose images lie 11.1 Å apart. There, at one mean-value k-point, away from Γ, VASP relaxed 62 defect structures with PBEsol, and then, with r²SCAN+rVV10, the best at each charge that the defect held. A relaxation stops, often at its first step in the second functional, once it is predicted to gain under 4 meV more in the first or 8 meV in the second (16 after its first step), and that gain is counted. One that runs out of steps may have up to 50 meV left. The size correction (after Kumagai and Oba) uses a static permittivity of 9.4 to 10.0 by axis. Of the structures in PBEsol, 48 began from random places, at charges of +2 and +1, and 14 of these came to no usable end. An earlier best structure at each such charge was also relaxed further in PBEsol, towards a tolerance of 0.2 meV. Where PBEsol left other forms near the best there, the lowest few were relaxed in r²SCAN+rVV10 too. Last, two in PBEsol began from the best structure of a nearby charge. That stage, with its finds carried to nearby charges, lowered the first supercell's own state by 0.12 eV at +1. Since the first supercell's size can decide between close structures, one more of them, at a charge of +1, was relaxed in r²SCAN+rVV10 in a larger one too. No clearly lower state came of that.", "Only its likeliest places and some random ones were calculated, so a lower one may have been missed.", "A guest that takes a host atom's site, and leaves that atom between the others, can count as this defect too, but the search often misses such forms. The values aren't compared with those of the two as separate defects, which may cost less.", "Only the nearest neighbours are listed, so longer bonds may be left out.", "Every value leaves out spin–orbit coupling, which in r²SCAN+rVV10 narrows the host's gap by 0.12 eV (11%). It is strong in the 5d shell of Au, so any level or spin that involves that shell is less sure.", "The host was relaxed with its symmetry kept. On a coarser k-mesh that both codes took, VASP's gap with the supercell's PAW files differs from our DFT code's in HSE06 by −0.005 eV (−0.3%), and in DD-RSH-CAM by +0.011 eV (+0.5%).", "DD-RSH-CAM's share of exact exchange comes from the electronic permittivity in r²SCAN, and wasn't made self-consistent. Fitted to the screening in the random-phase approximation on r²SCAN's bands, its inverse range is 1.19 Å⁻¹.", "The search can still miss a lower structure. In 91 settled defects of a random sample, twelve further random starting structures at each charge that they held lowered the least energy at some Fermi level by over 0.1 eV in 11, in r²SCAN's first supercell. The median of those falls was 0.4 eV (17% of the gap), and the largest 1.9 eV. Counting unstable charges too, 27 of 424 states fell by over 0.1 eV. This record's search had one more round than was tested there, and how often that still misses a structure wasn't measured.", "At a charge of +1, the search's last stage replaced its earlier state, for a gain of under 0.5 eV. That earlier state could still be the lower in a larger supercell or a hybrid.", "To scale any error here, 0.1 eV is 6.3% of this crystal's gap in HSE06. The tests and other runs of ours that the methods' notes cite mostly used earlier builds of the programs."], "on r²SCAN+rVV10": ["Aligned by the mean electrostatic potential, HSE06's valence-band top lies 0.29 eV below r²SCAN+rVV10's, and its conduction-band bottom 0.22 eV above r²SCAN+rVV10's, whose gap is 1.07 eV with the supercell's settings. Unless it is said below, a deep level stays put while those edges move, so its depth changes by that edge's shift.", "With r²SCAN+rVV10, VASP also relaxed the states that are stable or nearly so in a larger supercell, of 96 atoms whose images lie 14.1 Å apart, and corrected them likewise. That changed their energies by −0.03 eV at +1. In that cell they and the perfect crystal were last relaxed with four k-points in place of one, which by itself changed their energies by up to 0.01 eV. The results include those changes, while the structures are the first cell's. Any other charge takes the change of the nearest one that was repeated. Counting from the valence-band top, the first cell alone gave (+1/0) shallow, about 0.017 eV from the conduction-band bottom by a hydrogen-like model.", "The level (+1/0) is shallow: no supercell had that charge, and a hydrogen-like model with a calculated band mass of 0.11 free-electron masses binds it by roughly 0.017 eV.", "At a charge of +1, it has 2 Se at 2.41 to 2.44 Å and 1 Cd at 2.69 Å, and one Cd atom has moved 1.2 Å away from it.", "Where Au has a partly filled d or f shell, its levels are less sure, since r²SCAN misplaces such a shell. No run was made at a charge of 0, so a deeper state there isn't ruled out. No run was made at a negative charge, since the search stops where PBEsol shows no level of the defect's own for more electrons, so such a state isn't ruled out.", "At a charge of +2, where it isn't stable, the last carriers may be the band's own, which only so small a cell holds near the defect.", "The chemical potentials rest on energies at 0 K in r²SCAN+rVV10, by our DFT code, of the elements, the host and any competing phases, each relaxed within its symmetry and searched for lower magnetic states in small cells. Those phases were picked from lists of known and predicted crystals by earlier calculations and learned potentials' estimates, so one may have been missed. Unmeasured cells that seem to be only the host with a little of the guest weren't counted."], "on HSE06": ["Our DFT code then relaxed the perfect cell and two of the defect's structures in HSE06, on the same lattice but without dispersion forces. The perfect cell's atoms hardly moved. The valence-band top and the gap of 1.58 eV are HSE06's by our DFT code for the crystal's own cell, whose atoms were relaxed likewise, but on a k-mesh and with its symmetry kept. That hardly changed the gap.", "At each structure's end our DFT code searched for a lower electronic state, with the net spin free. The atoms were held in that search, so it can miss a state that is lower only once they have moved. For the states that count it found none more than 0.03 eV lower.", "With r²SCAN+rVV10, VASP also relaxed the states that are stable or nearly so in a larger supercell, of 96 atoms whose images lie 14.1 Å apart, and corrected them likewise. That changed their energies by −0.03 eV at +1. In that cell they and the perfect crystal were last relaxed with four k-points in place of one, which by itself changed their energies by up to 0.01 eV. HSE06 wasn't run in that cell, and its energies at those charges are given the same changes. Any other charge takes the change of the nearest one that was repeated.", "As the Fermi level rises through the gap, the defect's charge goes from +1 to 0. (+1/0) is shallow: no supercell had that charge, and a hydrogen-like model with a calculated band mass of 0.11 free-electron masses binds it by roughly 0.017 eV. No negative state was found to be stable in the gap.", "Counting from the valence-band top, the study from r²SCAN+rVV10's energies, in the same gap, has (+1/0) shallow, about 0.017 eV from the conduction-band bottom by a hydrogen-like model.", "At a charge of +1, it has 2 Se at 2.40 to 2.44 Å and 1 Cd at 2.71 Å, and one Cd atom has moved 1.3 Å away from it.", "The defect's own relaxation in HSE06 gained 0.02 eV at +2 and 0.02 eV at +1.", "Where Au has a partly filled d or f shell, its levels are less sure, since its starting structures and spins come from semilocal functionals, and a hybrid too can misplace such a shell. No run was made at a charge of 0, so a deeper state there isn't ruled out. No run was made at a negative charge, since the search stops where PBEsol shows no level of the defect's own for more electrons, so such a state isn't ruled out.", "A shallow level's depth isn't the hybrid's own, since the model takes the mass and permittivity that the study in r²SCAN used."], "on DD-RSH-CAM": ["Our DFT code then relaxed the perfect cell and two of the defect's structures in DD-RSH-CAM, on the same lattice but without dispersion forces. The perfect cell's atoms hardly moved. The valence-band top and the gap of 2.10 eV are DD-RSH-CAM's by our DFT code for the crystal's own cell, whose atoms were relaxed likewise, but on a k-mesh and with its symmetry kept. That hardly changed the gap. DD-RSH-CAM's share of exact exchange falls from 100% at short range to 16% at long range, which is the inverse of the crystal's electronic permittivity, and is half way between at 0.4 Å.", "At each structure's end our DFT code searched for a lower electronic state, with the net spin free. The atoms were held in that search, so it can miss a state that is lower only once they have moved. For the states that count it found none more than 0.03 eV lower.", "With r²SCAN+rVV10, VASP also relaxed the states that are stable or nearly so in a larger supercell, of 96 atoms whose images lie 14.1 Å apart, and corrected them likewise. That changed their energies by −0.03 eV at +1. In that cell they and the perfect crystal were last relaxed with four k-points in place of one, which by itself changed their energies by up to 0.01 eV. DD-RSH-CAM wasn't run in that cell, and its energies at those charges are given the same changes. Any other charge takes the change of the nearest one that was repeated.", "As the Fermi level rises through the gap, the defect's charge goes from +1 to 0. (+1/0) is shallow: no supercell had that charge, and a hydrogen-like model with a calculated band mass of 0.11 free-electron masses binds it by roughly 0.017 eV. No negative state was found to be stable in the gap.", "Counting from the valence-band top, the study from r²SCAN+rVV10's energies, in HSE06's gap of 1.6 eV, has (+1/0) shallow, about 0.017 eV from the conduction-band bottom by a hydrogen-like model.", "At a charge of +1, it has 2 Se at 2.40 to 2.44 Å and 1 Cd at 2.73 Å, and one Cd atom has moved 1.3 Å away from it.", "The defect's own relaxation in DD-RSH-CAM gained 0.02 eV at +2 and 0.04 eV at +1.", "Where Au has a partly filled d or f shell, its levels are less sure, since its starting structures and spins come from semilocal functionals, and a hybrid too can misplace such a shell. No run was made at a charge of 0, so a deeper state there isn't ruled out. No run was made at a negative charge, since the search stops where PBEsol shows no level of the defect's own for more electrons, so such a state isn't ruled out.", "A shallow level's depth isn't the hybrid's own, since the model takes the mass and permittivity that the study in r²SCAN used."]}, "run_times": ["HSE06 single point, with a search for lower states, in our DFT code (48 atoms): 807 s on 8 vCPUs (Intel Xeon).", "HSE06 relaxation, with a search for lower states, in our DFT code, 3 runs (48 to 49 atoms): 126 to 1,068 s each on 8 vCPUs (AMD EPYC, Intel Xeon).", "HSE06 band edges of the host in our DFT code (4 atoms): 13 s on 16 vCPUs (Intel Xeon).", "HSE06 relaxation of the host's own cell in our DFT code (4 atoms): 55 s on 8 vCPUs (Intel Xeon).", "DD-RSH-CAM single point, with a search for lower states, in our DFT code (48 atoms): 430 s on 8 vCPUs (Intel Xeon).", "DD-RSH-CAM relaxation, with a search for lower states, in our DFT code, 3 runs (48 to 49 atoms): 306 to 1,356 s each on 8 vCPUs (AMD EPYC, Intel Xeon).", "DD-RSH-CAM band edges of the host in our DFT code (4 atoms): 105 s on 16 vCPUs (Intel Xeon).", "DD-RSH-CAM relaxation of the host's own cell in our DFT code (4 atoms): 51 s on 8 vCPUs (Intel Xeon).", "HSE06 single point of a reference in our DFT code (1 atoms): 9 s on 8 vCPUs (AMD EPYC).", "r²SCAN+rVV10 single point, with a search for lower states, in our DFT code, 2 runs (48 to 49 atoms): 43 to 166 s each on 8 vCPUs (AMD EPYC, Intel Xeon).", "r²SCAN+rVV10 single point of a reference in our DFT code (1 atoms): 4 s on 8 vCPUs (AMD EPYC)."]}